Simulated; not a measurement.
{"formula": "La3Sc2Ga4", "space_group": "C2/m", "property": "orbital make-up of the electronic states", "method": {"name": "r²SCAN, with Löwdin's projections of the states", "program": "our DFT code", "known_error": "In our tests on 61 crystals, our DFT code and VASP agreed within 0.05 eV on a centre and 1 point on a share nine times in ten, but another choice of orbitals often changes a share by 10 to 60% of itself, and typically moves a centre by 0.1 eV, or by 0.3 for an early metal's d and 0.7 for a metal's p."}, "notes": ["Our DFT code projects the states on free atoms' orbitals, made orthogonal by Löwdin's method, and our own script averages over energy, so counts and shares are approximate.", "A shell's centre is the mean energy of the middle 80% of its filled states, over all its element's atoms, and its marks are the means around their 10% and 90% points. Its count includes its share of the bonds, so a formally empty shell has one too.", "Energies are from the Fermi level, and states are counted down to −12 eV, or −17 for La 5d, Sc 3d, Ga 4s and Ga 4p. A shell may have gaps between its marks, so its centre is a mean and needn't be a level. Weight in a distant band can pull a mark far out, and the centre too.", "Densities of states are of both spins, and are converged to about 5%, except beside narrow peaks and in dips. Those at the Fermi level are averaged over about 0.1 eV, so beside a steep edge they take in its tail.", "The rest of the states lies in shells that aren't named, such as most elements' outer s, or in no orbital, as between the atoms. Most metals' empty p shells aren't projected on, so their neighbours' counts and shares take in part of that weight.", "The d shells of La and Sc are wide enough to take in part of the neighbours' states, so their weight in the filled states and at the Fermi level can be too high.", "The f shell of La is empty in the free atom, so its count is mixed in from other states, and its weight in the filled states and at the Fermi level depends much on the projection."], "structure": {"cell": {"a": 12.052, "b": 4.493, "c": 9.113, "beta": 108.04}, "sites": [["La", "2a", 0, 0, 0], ["La", "4i", 0.3864, 0, 0.303], ["Sc", "4i", 0.3103, 0, 0.6475], ["Ga", "4i", 0.0821, 0, 0.4152], ["Ga", "4i", 0.2715, 0, 0.9356]], "relaxed_in": "r²SCAN", "starting_structure": "a calculated one from the Alexandria database"}, "values": {"filled_shells": {"La 5d": {"electrons_per_atom": 2.1, "centre_eV": -1.45, "lower_mark_eV": -5.5, "upper_mark_eV": -0.2}, "La 4f": {"electrons_per_atom": 0.1, "centre_eV": -0.9, "lower_mark_eV": -3.5, "upper_mark_eV": -0.2}, "Sc 3d": {"electrons_per_atom": 1.7, "centre_eV": -1.05, "lower_mark_eV": -4.3, "upper_mark_eV": -0.2}, "Ga 4s": {"electrons_per_atom": 1.2, "centre_eV": -5.91, "lower_mark_eV": -7.3, "upper_mark_eV": -3.5}, "Ga 4p": {"electrons_per_atom": 2.4, "centre_eV": -1.4, "lower_mark_eV": -4.5, "upper_mark_eV": -0.3}}, "states_at_the_fermi_level_per_eV_per_atom": 0.69, "mean_states_per_eV_per_atom_in_ranges_from_the_fermi_level": {"−1.5 to 0 eV": 1.01, "−0.3 to 0 eV": 0.83, "0 to 0.3 eV": 0.6, "0 to 1.5 eV": 0.88}, "shares_at_the_fermi_level_percent": {"La 5d": 39, "Sc 3d": 26, "Ga 4p": 25, "La 4f": 3, "Ga 4s": 1, "the rest": 6}, "states_at_the_fermi_level_per_eV_per_atom_of_its_element": {"La 5d": 0.8, "La 4f": 0.06, "Sc 3d": 0.79, "Ga 4s": 0.02, "Ga 4p": 0.39}}, "ground_state": {"method": "r²SCAN", "program": "our DFT code", "energy_above_hull_meV_per_atom": 77, "magnetic_order": "none"}, "notes_on_the_results": {"notes": ["Within 1.5 eV of the Fermi level the density of states, per eV and atom and averaged over about 0.1 eV, is highest (1.51) at −0.75 eV. It stays above half of that from −1.33 to −0.18 eV. Within 1.5 eV of the Fermi level it is lowest (0.49) at the lower end of that range."]}, "run_times": {"this_property": ["Our DFT code, r²SCAN single point with density of states (9 atoms, 324 k-points, 2,048-point k-mesh for the density of states): 50 s on 16 vCPUs (AMD EPYC)."]}}